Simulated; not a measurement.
{"formula": "Cu2TiSb", "space_group": "P4/mmm", "property": "orbital make-up of the electronic states", "method": {"name": "r²SCAN, with Löwdin's projections of the states", "program": "our DFT code", "known_error": "In our tests on 61 crystals, our DFT code and VASP agreed within 0.05 eV on a centre and 1 point on a share nine times in ten, but another choice of orbitals often changes a share by 10 to 60% of itself, and typically moves a centre by 0.1 eV, or by 0.3 for an early metal's d and 0.7 for a metal's p."}, "notes": ["Our DFT code projects the states on free atoms' orbitals, made orthogonal by Löwdin's method, and our own script averages over energy, so counts and shares are approximate.", "A shell's centre is the mean energy of the middle 80% of its filled states, over all its element's atoms, and its marks are the means around their 10% and 90% points. Its count includes its share of the bonds, so a formally empty shell has one too.", "Energies are from the Fermi level, and states are counted down to −12 eV, or −17 for Ti 3d, Sb 5s and Sb 5p. A shell may have gaps between its marks, so its centre is a mean and needn't be a level. Weight in a distant band can pull a mark far out, and the centre too.", "Densities of states are of both spins, and are converged to about 5%, except beside narrow peaks and in dips. Those at the Fermi level are averaged over about 0.1 eV, so beside a steep edge they take in its tail.", "The rest of the states lies in shells that aren't named, such as most elements' outer s, or in no orbital, as between the atoms. Most metals' empty p shells aren't projected on, so their neighbours' counts and shares take in part of that weight.", "These states are calculated without spin–orbit coupling, which would split Sb 5p."], "structure": {"cell": {"a": 3.905, "c": 4.015}, "sites": [["Cu", "2e", 0, 0.5, 0.5], ["Ti", "1a", 0, 0, 0], ["Sb", "1c", 0.5, 0.5, 0]], "relaxed_in": "r²SCAN", "starting_structure": "a calculated one from the Alexandria database"}, "values": {"filled_shells": {"Cu 3d": {"electrons_per_atom": 9.7, "centre_eV": -3.31, "lower_mark_eV": -4.4, "upper_mark_eV": -2.2}, "Ti 3d": {"electrons_per_atom": 3.2, "centre_eV": -2.02, "lower_mark_eV": -5.4, "upper_mark_eV": -0.3}, "Sb 5s": {"electrons_per_atom": 1.6, "centre_eV": -10.7, "lower_mark_eV": -12.0, "upper_mark_eV": -4.6}, "Sb 5p": {"electrons_per_atom": 3.8, "centre_eV": -4.58, "lower_mark_eV": -6.8, "upper_mark_eV": -1.6}}, "states_at_the_fermi_level_per_eV_per_atom": 0.42, "mean_states_per_eV_per_atom_in_ranges_from_the_fermi_level": {"−1.5 to 0 eV": 0.5, "−0.3 to 0 eV": 0.39, "0 to 0.3 eV": 0.5, "0 to 1.5 eV": 0.75}, "shares_at_the_fermi_level_percent": {"Ti 3d": 70, "Cu 3d": 11, "Sb 5p": 5, "the rest": 14}, "states_at_the_fermi_level_per_eV_per_atom_of_its_element": {"Cu 3d": 0.091, "Ti 3d": 1.18, "Sb 5s": 0.003, "Sb 5p": 0.081}}, "ground_state": {"method": "r²SCAN", "program": "our DFT code", "energy_above_hull_meV_per_atom": 120, "magnetic_order": "none"}, "notes_on_the_results": {"notes": ["Within 1.5 eV of the Fermi level the density of states, per eV and atom and averaged over about 0.1 eV, is highest (1.19) at +1.30 eV. Within 1.5 eV of the Fermi level it is lowest (0.38) at −0.20 eV."]}, "run_times": {"this_property": ["Our DFT code, r²SCAN single point with density of states (4 atoms, 9×9×9 k-mesh, 4,624-point k-mesh for the density of states): 22 s on 4 vCPUs (AMD EPYC)."]}}